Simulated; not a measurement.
{"formula": "CuNb2O6", "space_group": "C2", "property": "electric field gradients and quadrupole couplings", "method": {"name": "r²SCAN+U (U = 3 eV on Cu)", "program": "dft", "known_error": "In our tests on 74 crystals, none a known magnet or with a U, 83 quadrupole couplings lay typically 10% from the measured ones, but small ones can be far off, and in four salts with nearly degenerate d orbitals Fe's Mössbauer splittings were mostly 1.6 to 3 times too large."}, "notes": ["The gradients are for atoms at rest. Vzz is the tensor's principal value of largest size. A coupling is the size of eQVzz/h, for the isotope's tabulated quadrupole moment Q (Stone, IAEA, INDC(NDS)-0833, 2021). A site's number counts its element's sites in the structure's order.", "The gradients are those of the magnetic state, whose order, uneven filling of the orbitals or slight distortion can give a site a gradient or an asymmetry that the structure's symmetry forbids. Where it makes a site's atoms differ, the largest is given. An NQR line leaves out the hyperfine field of that order, which would split it.", "The remaining notes are on the crystal's structure and ground state.", "In our tests on ten oxides and oxychlorides of divalent Cu, the gap in r²SCAN with a U missed measured ones by 0.4 eV on average, and was from 1.0 too narrow to 0.4 too wide.", "r²SCAN+U can choose the wrong magnetic order, or give one to a crystal that really has none.", "With a U, an order of the d orbitals can distort a crystal far more than it really does."], "caution": "Some of these results are doubtful; see the notes after them.", "structure": {"cell": {"a": 14.821, "b": 8.809, "c": 4.59, "beta": 90.54}, "sites": [["Cu", "2a", 0, 0, 0], ["Cu", "4c", 0.1664, 0.4948, 0.5081], ["Nb", "2a", 0, 0.3683, 0], ["Nb", "2b", 0, 0.7015, 0.5], ["Nb", "4c", 0.1487, 0.1454, 0.5066], ["Nb", "4c", 0.1838, 0.8139, 0.9988], ["O", "4c", 0.0553, 0.5048, 0.2674], ["O", "4c", 0.056, 0.177, 0.2425], ["O", "4c", 0.061, 0.8275, 0.2459], ["O", "4c", 0.1038, 0.3195, 0.7524], ["O", "4c", 0.1095, 0.6779, 0.7533], ["O", "4c", 0.1108, 0.9949, 0.7761], ["O", "4c", 0.219, 0.9939, 0.2731], ["O", "4c", 0.221, 0.3178, 0.2593], ["O", "4c", 0.2301, 0.6712, 0.2591]], "relaxed_in": "r²SCAN+U (U = 3 eV on Cu)", "starting_structure": "a calculated one from the Alexandria database"}, "values": {"sites": {"Cu1": {"Vzz_1e21_V_per_m2": 25.6, "asymmetry": 0.07, "Vzz_axis": "towards a neighbouring O", "isotope": "63Cu", "quadrupole_coupling_size_MHz": 136, "highest_NQR_line_MHz": 68.1}, "Cu2": {"Vzz_1e21_V_per_m2": 25.1, "asymmetry": 0.14, "Vzz_axis": "towards a neighbouring O", "isotope": "63Cu", "quadrupole_coupling_size_MHz": 133, "highest_NQR_line_MHz": 66.9}, "Nb1": {"Vzz_1e21_V_per_m2": -7.17, "asymmetry": 0.71, "isotope": "93Nb", "quadrupole_coupling_size_MHz": 55.4, "highest_NQR_line_MHz": 8.85}, "Nb2": {"Vzz_1e21_V_per_m2": 7.79, "asymmetry": 0.34, "isotope": "93Nb", "quadrupole_coupling_size_MHz": 60.3, "highest_NQR_line_MHz": 9.95}, "Nb3": {"Vzz_1e21_V_per_m2": 8.65, "asymmetry": 0.99, "isotope": "93Nb", "quadrupole_coupling_size_MHz": 66.9, "highest_NQR_line_MHz": 10.2}, "Nb4": {"Vzz_1e21_V_per_m2": 5.06, "asymmetry": 0.98, "isotope": "93Nb", "quadrupole_coupling_size_MHz": 39.2, "highest_NQR_line_MHz": 5.99}, "O1": {"Vzz_1e21_V_per_m2": -4.27, "asymmetry": 0.63, "isotope": "17O", "quadrupole_coupling_size_MHz": 2.64, "highest_NQR_line_MHz": 0.744}, "O2": {"Vzz_1e21_V_per_m2": -2.76, "asymmetry": 0.85, "isotope": "17O", "quadrupole_coupling_size_MHz": 1.71, "highest_NQR_line_MHz": 0.463}, "O3": {"Vzz_1e21_V_per_m2": -2.33, "asymmetry": 0.76, "isotope": "17O", "quadrupole_coupling_size_MHz": 1.44, "highest_NQR_line_MHz": 0.396}, "O4": {"Vzz_1e21_V_per_m2": 4.24, "asymmetry": 0.94, "isotope": "17O", "quadrupole_coupling_size_MHz": 2.63, "highest_NQR_line_MHz": 0.702}, "O5": {"Vzz_1e21_V_per_m2": 4.01, "asymmetry": 0.78, "isotope": "17O", "quadrupole_coupling_size_MHz": 2.48, "highest_NQR_line_MHz": 0.681}, "O6": {"Vzz_1e21_V_per_m2": -3.87, "asymmetry": 0.9, "isotope": "17O", "quadrupole_coupling_size_MHz": 2.39, "highest_NQR_line_MHz": 0.644}, "O7": {"Vzz_1e21_V_per_m2": -4.77, "asymmetry": 0.99, "isotope": "17O", "quadrupole_coupling_size_MHz": 2.95, "highest_NQR_line_MHz": 0.783}, "O8": {"Vzz_1e21_V_per_m2": -3.19, "asymmetry": 0.38, "isotope": "17O", "quadrupole_coupling_size_MHz": 1.98, "highest_NQR_line_MHz": 0.578}, "O9": {"Vzz_1e21_V_per_m2": -2.81, "asymmetry": 0.17, "isotope": "17O", "quadrupole_coupling_size_MHz": 1.74, "highest_NQR_line_MHz": 0.52}}}, "ground_state": {"method": "r²SCAN+U", "program": "dft", "energy_above_hull_meV_per_atom": 32, "magnetic_order": "ferromagnetic", "kind_of_order_is_decided_in_this_method": false}, "notes_on_the_results": {"notes": ["By Löwdin's projections, Cu1's d orbitals hold 9.21 electrons, and dxy + dx²−y² − (dxz + dyz)/2 − dz² is +0.69, with z along the axis of Vzz; Cu2's d orbitals hold 9.23 electrons, and dxy + dx²−y² − (dxz + dyz)/2 − dz² is +0.69, with z along the axis of Vzz. These counts move charge from anions to cations, so they compare only between sites with like neighbours, and to about 0.03 electron. A positive imbalance makes Vzz more positive, but uneven p orbitals, which aren't counted, often outweigh it.", "Where the asymmetry is near 1, Vzz's sign and axis say little.", "The remaining notes are on the crystal's structure and ground state.", "The crystal's relaxation began in space group P321 with 27 atoms in the primitive cell, and didn't keep that symmetry.", "The crystal lies 32 meV per atom above another structure of this formula, a measured one (COD 1006090) in space group P2_1/c.", "The magnetic order is undecided, since the lowest states are too close to rank with confidence.", "The gap depends on the order: in r²SCAN+U and on the same k-points, another state, with opposed spins and no net moment, has a gap that is 0.09 eV wider.", "The electrons with a U may settle in several states, and this is the lowest that a search found in this cell."]}, "run_times": {"this_property": ["r²SCAN+U single point with electric field gradients (27 atoms, 144 k-points, spin-polarised): 86 s on 16 vCPUs (AMD EPYC).", "r²SCAN+U single point (27 atoms, 144 k-points, spin-polarised): 1.7 min on 16 vCPUs (AMD EPYC).", "Together these used 50 vCPU-minutes."]}}